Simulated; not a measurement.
{"formula": "Li2CuCoF6", "space_group": "P2_1/c", "property": "magnetic ground state among collinear orders", "method": {"name": "r²SCAN+U (U = 2.3 eV on Co)", "program": "dft", "known_error": "On oxides and halides with a U in our tests, it told rightly whether a magnet has a net moment or is an antiferromagnet in 158 of 184, missed measured ordered moments by 0.3 μB on average, and gave an order to 10 of 11 that really have none. Its competing phases and elements may have used any of our builds. Put on one zero, their energies agreed within 0.13 meV per atom in nine of ten, but about one magnetic run in fifty ended in another state."}, "notes": ["The moments are spins alone, and a site's is that within a sphere whose radius is about 0.4 of its atom's shortest bond."], "caution": "Some of these results are doubtful; see the notes after them.", "structure": {"cell": {"a": 5.033, "b": 5.16, "c": 9.241, "beta": 121.42}, "sites": [["Li", "4e", 0.2512, 0.0298, 0.7393], ["Cu", "2a", 0, 0, 0], ["Co", "2d", 0.5, 0, 0.5], ["F", "4e", 0.0946, 0.1806, 0.4378], ["F", "4e", 0.2325, 0.6685, 0.412], ["F", "4e", 0.4162, 0.1164, 0.2714]], "relaxed_in": "r²SCAN+U (U = 2.3 eV on Co)", "starting_structure": "a calculated one from the Alexandria database"}, "values": {"magnetic_order": "antiferromagnetic", "kind_of_order_is_decided_in_this_method": false, "net_moment_μB_per_formula_unit": 0.0, "site_moments_μB": {"Cu": [0.76, -0.76], "Co": [2.62, -2.62]}, "list_of_orders": [{"order": "the ground state's order (spins opposed in all of the Co–Cu pairs at 3.60 Å, none at 3.95 Å and none of the Cu–Cu pairs at 5.03 Å)", "energy_meV_per_magnetic_atom": -15.7}, {"order": "spins opposed in all of the Co–Cu pairs at 3.60 Å, half at 3.95 Å and none of the Cu–Cu pairs at 5.03 Å", "energy_meV_per_magnetic_atom": -15.6}, {"order": "Co opposed to Cu (spins opposed in all of the Co–Cu pairs at 3.60 Å, all at 3.95 Å and none of the Cu–Cu pairs at 5.03 Å)", "energy_meV_per_magnetic_atom": -15.5}, {"order": "parallel spins", "energy_meV_per_magnetic_atom": 0}]}, "ground_state": {"method": "r²SCAN+U", "program": "dft", "energy_above_hull_meV_per_atom": 33}, "notes_on_the_results": {"notes": ["By their coarse meshes of k-points, the list's energies can be several meV off.", "The magnetic order is undecided, since the lowest states are too close to rank with confidence. One of them has a net moment of 2.0 μB per formula unit, and the values are for another. Spins are opposed in all of the Co–Cu pairs at 3.60 Å and in none at 3.94 Å. The spins form alternating (010) layers, 2.6 Å apart.", "This is the lowest state found from 15 collinear starts. The list's distances and energies, per Cu or Co atom, are from rougher runs with fewer k-points, on the structure relaxed from parallel spins. With the two compared states relaxed and with the full k-points, this state lies 16.2 meV per Cu or Co atom below parallel spins. The list leaves out further states, from −8.8 up.", "The electrons with a U may settle in several states, and this is the lowest that a search found in this cell.", "The crystal has moments on Cu, which has no U, and in our tests on such compounds the gap in r²SCAN+U was typically a third of HSE06's."]}}